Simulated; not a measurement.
{"formula": "TmPtSb", "space_group": "F-43m", "property": "point defect", "of": {"defect": "interstitial H"}, "method": {"name": "HSE06 supercell at one k-point, with the atoms held where r²SCAN left them after a search in PBEsol, and corrected for its size", "program": "VASP 6.6.1, with our DFT code for the band gap and the permittivities, our DFT code for the step to the valence-band top, and pydefect 0.10.1 for the correction", "known_error": "Hydrogen's levels were 0.09 eV from measured ones on average in eight semiconductors. Any check of this hybrid's levels against measurement, here or in the notes, used r²SCAN's step from the supercell's highest filled level to the valence-band top. None was repeated with the hybrid's own step, which is used here. That step is calculated in our DFT code, and is taken to be the same in VASP."}, "notes": ["Charges from +1 to −1 were calculated, in a supercell of 48 atoms whose images lie 11.3 Å apart. There, at one mean-value k-point, away from Γ, VASP relaxed eleven defect structures with PBEsol, and then, with r²SCAN, the best at each charge that the defect held. A relaxation stops, often at its first step in the second functional, once it is predicted to gain under 4 meV more in the first or 8 meV in the second, and that gain is counted. One that runs out of steps may have up to 50 meV left. The size correction (after Kumagai and Oba) uses a static permittivity of 16.8, from our DFT code's perturbation theory with r²SCAN. That functional gives this crystal a direct gap of only 0.29 eV, so the permittivity is a rough one, from a coarse k-mesh that avoids the points of high symmetry.", "Only its likeliest places were calculated, so a lower one may have been missed. Only the nearest neighbours are listed, so longer bonds may be left out.", "The remaining notes are on the crystal's structure and ground state.", "Tm is calculated as trivalent, with its 4f electrons held in the core, so their moment and levels are left out. Its PAW file is pslibrary's, regenerated with an added f projector that was set by agreement with VASP.", "Tm's empty 4f level may really lie below the conduction band, and narrow the gap.", "The ground state's band edges weren't searched for again with spin–orbit coupling, so its gap with that may be too wide. The ground state's two gaps alone don't show whether spin–orbit coupling has inverted the bands.", "With spin–orbit coupling a gap in r²SCAN is usually too narrow, unless the bands are inverted, so it needn't be nearer the real one than the gap without.", "The ground state's values with spin–orbit coupling are our DFT code's without it, plus the changes that VASP finds in r²SCAN, since our DFT code can't add it with our PAW files that hold 4f electrons in the core."], "caution": "Some of these results are doubtful; see the notes after them.", "structure": {"cell": {"a": 6.511}, "sites": [["Tm", "4a", 0, 0, 0], ["Pt", "4c", 0.25, 0.25, 0.25], ["Sb", "4b", 0.5, 0.5, 0.5]], "relaxed_in": "r²SCAN", "starting_structure": "a calculated one from the Materials Project"}, "values": {"host_band_gap_eV": 0.61, "stable_charges": [1, -1], "further_charges_may_be_stable": true, "transition_levels": [{"charges": "+1/-1", "above_valence_band_eV": 0.07, "below_conduction_band_eV": 0.55}]}, "ground_state": {"method": "r²SCAN", "program": "our DFT code", "energy_above_hull_meV_per_atom": 0, "magnetic_order_without_4f_moments": "none"}, "notes_on_the_results": {"notes": ["VASP then ran HSE06 on two of the defect's structures and on the perfect cell, with the atoms held. Those are the states that were stable in r²SCAN or might become so, and the hybrid hasn't tested any other charge. The valence-band top is the perfect cell's highest level, moved by HSE06's own step from its k-point to the true top, and the gap of 0.6 eV is HSE06's by our DFT code. These values leave out spin–orbit coupling, which narrows the ground state's gap by 0.23 eV. The 4f electrons of Tm are held in the core, so any band edge, level or trapping that they would bring is left out. The step from the perfect cell's highest filled level to the valence-band top is 0.68 eV, by two HSE06 runs in our DFT code on r²SCAN's structures: the perfect supercell at its one k-point, and the crystal's own cell on a k-mesh. Having only one k-point shifts that level, usually downwards through the exact exchange, and counting the step from it cancels that error.", "As the Fermi level rises through the gap, the defect's charge goes from +1 to −1. (+1/−1) lies 0.07 eV above the valence-band top and 0.55 eV below the conduction-band bottom. It takes more than one electron at once, but there the charge 0 lies 0.05 eV higher by a hydrogen-like estimate, so near that a negative U isn't shown.", "Counting from the valence-band top, the study from r²SCAN's energies, in the same gap, has (+1/−1) at 0.14 eV.", "At a charge of +1, it has 1 Pt at 1.66 Å. At a charge of −1, it has 4 Tm at 2.62 to 2.69 Å and 4 Sb at 2.85 to 2.89 Å.", "The level (+1/−1) lies so near the valence-band top that the charge +1 may not be stable.", "The remaining notes are on the crystal's structure and ground state.", "Without spin–orbit coupling, a narrow gap in r²SCAN of a compound of Sb, Te, Hg or Tl can be too wide as well as too narrow."]}, "run_times": {"this_property": ["Our DFT code, r²SCAN single point (3 atoms, 5×5×5 k-mesh): 4 s on 4 vCPUs (AMD EPYC).", "Our DFT code, HSE06 single point (3 atoms, 6×6×6 k-mesh): 12 s on 16 vCPUs (AMD EPYC).", "Our DFT code, HSE06 single point with band energies (3 atoms, 6×6×6 k-mesh, bands at 2 k-points): 25 s on 16 vCPUs (AMD EPYC).", "Our DFT code, r²SCAN single point with band energies (3 atoms, 7×7×7 k-mesh, bands at 4 k-points): 5 s on 4 vCPUs (AMD EPYC).", "Our DFT code, r²SCAN DFPT permittivity and Born charges with their ground state (3 atoms, 5×5×5 k-mesh): 31 s on 4 vCPUs (AMD EPYC).", "Our DFT code, r²SCAN DFPT Γ-point phonons with their ground state (3 atoms, 5×5×5 k-mesh): 48 s on 4 vCPUs (AMD EPYC).", "pydefect, finite-size charge corrections, 13 runs: 2 to 3 s each on 4 vCPUs, summing to 27 s.", "Our DFT code, HSE06 single point of the perfect supercell for the step to the valence-band top (48 atoms, 1 k-point): 53 s on 16 vCPUs (Intel Xeon).", "Our DFT code, HSE06 single point with band edges for the step to the valence-band top (3 atoms, 392 k-points): 24 s on 16 vCPUs (Intel Xeon).", "Its runs, timed or not, include those on the perfect crystal, and the semilocal search for the defect's structures."]}}